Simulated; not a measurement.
{"formula": "Li4SeO5", "space_group": "C2/c", "property": "point defect", "of": {"defect": "Na on Li's site", "site": ["Li", "8f", 0.1063, 0.1717, 0.4432]}, "method": {"name": "HSE06 supercell at one k-point, with the atoms held where r²SCAN left them after a search in PBEsol, and corrected for its size", "program": "VASP 6.6.1, with our DFT code for the band gap and the permittivities, and pydefect 0.10.1 for the correction"}, "notes": ["An electron that might trap itself beside it wasn't sought.", "The remaining notes are on the crystal's structure and ground state.", "The gap in r²SCAN is typically 20 to 30% too narrow, by our tests."], "caution": "Some of these results are doubtful; see the notes after them.", "structure": {"cell": {"a": 8.692, "b": 5.725, "c": 7.797, "beta": 98.22}, "sites": [["Li", "8f", 0.1063, 0.1717, 0.4432], ["Li", "8f", 0.1984, 0.3354, 0.1464], ["Se", "4e", 0, 0.6714, 0.25], ["O", "4e", 0, 0.3711, 0.25], ["O", "8f", 0.0889, 0.1785, 0.9265], ["O", "8f", 0.178, 0.3288, 0.6596]], "relaxed_in": "r²SCAN", "starting_structure": "a calculated one from the Materials Project"}, "values": {"stable_charges": null, "transition_levels": null}, "ground_state": {"method": "r²SCAN", "program": "our DFT code", "energy_above_hull_meV_per_atom": 0, "magnetic_order": "none"}, "notes_on_the_results": {"notes": ["Charges from +2 to −2 were calculated, in a supercell of 80 atoms whose images lie 9.7 Å apart. There, at one mean-value k-point, away from Γ, VASP relaxed 17 defect structures with PBEsol, and then, with r²SCAN, the best at each charge that the defect held. A relaxation stops, often at its first step in the second functional, once it is predicted to gain under 4 meV more in the first or 8 meV in the second, and that gain is counted. One that runs out of steps may have up to 50 meV left. The size correction (after Kumagai and Oba) uses a static permittivity of 5.8 to 12.8 by axis. Of two sites it is on the one that is lowest at a charge of 0, by 0.31 eV in PBEsol. Its other charges were started only there, and on another site its levels may differ.", "VASP then ran HSE06 on two of the defect's structures and on the perfect cell, with the atoms held. Those are the states that were stable in r²SCAN or might become so, and the hybrid hasn't tested any other charge. The valence-band top is the perfect cell's highest level, moved by r²SCAN's step from its k-point to the true top, and the gap of 4.8 eV is HSE06's by our DFT code.", "Its levels in HSE06 aren't settled, since the study in r²SCAN, with self-interaction taken out, traps a hole on it, and the hybrid binds it less than that study does, and by under 0.6 eV if at all, on a structure from that study.", "Counting from the valence-band top, the study from r²SCAN's energies, in the same gap, has (+1/0) at 1.03 eV. That study's energy at a charge of +1 isn't plain r²SCAN's, whose self-interaction tends to spread a carrier. The trapped hole's energy is taken from its orbital, as calculated in the same structure without that carrier. Not all of that study's levels are settled.", "These further numbers aren't settled. By HSE06's own states, at +1 and 0, (+1/0) lies 0.24 eV above the valence-band top.", "The remaining notes are on the crystal's structure and ground state.", "Learned potentials relaxed some other structures of this formula and put them higher, and DFT didn't calculate them, so one may still be lower."], "on_the_method": {"known_error": "This sort of defect wasn't checked systematically, but donors' levels deeper than 0.1 eV were 0.3 eV from measured ones on average, and anion vacancies' 0.5 eV."}}, "run_times": {"this_property": ["Our DFT code, r²SCAN single point (20 atoms, 48 k-points): 14 s on 4 vCPUs (Intel Xeon Platinum 8175M).", "Our DFT code, HSE06 single point with band energies (20 atoms, 30 k-points, bands at 2 k-points): 23 s on 16 vCPUs (AMD EPYC).", "Our DFT code, r²SCAN single point with band energies (20 atoms, 108 k-points, bands at 4 k-points): 7 s on 4 vCPUs (AMD EPYC).", "Our DFT code, r²SCAN DFPT Γ-point phonons, permittivity and Born charges with their ground state (20 atoms, 48 k-points, further k-points of its own for the field's response): 25 s on 16 vCPUs (AMD EPYC).", "pydefect, finite-size charge corrections, 22 runs: 2 to 4 s each on 4 vCPUs (AMD EPYC), summing to 57 s.", "Its runs, timed or not, include those on the perfect crystal, and the semilocal search for the defect's structures."]}}